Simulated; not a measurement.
{"series": "H that leaves one passivated site, to end in a back bond (at H114, a dangling bond on Si, backed by two Si and one O) in a stack of Al₂O₃ on Si(001), by the charge", "what_changes": "the charge", "about": "These values are gathered from the members' own records, and the series may have further members that aren't given here. A pair of members is compared in the methods that have both. The methods disagree on it if two put it in opposite orders, each by more than any stated margin, and it's otherwise too close to tell if one is within that margin. Signs are counted likewise. A percentage is null where the mean size is within the margin. Agreement between methods doesn't show that they're right.", "quantities": [{"quantity": "the barrier from the start, in eV", "methods_and_checks": [{"for": ["−1"], "about": "Plane-wave PAW DFT, with waves that fade out about a cutoff of 510 eV and end at 561, the one k-point (¼, ¼, ¼) and 0.01 eV of Gaussian smearing. A learned potential proposed each route, and r²SCAN and HSE06 each relaxed its ends and its elastic band, unless a member's note says otherwise. The other hybrids are single points on HSE06's path, and the other functionals on r²SCAN's. Each member has its own lowest route, so the partner atoms can differ, as well as what the series changes. A route has a start and an end. Each is this route's own local minimum, with the reactants or the products side by side, and their lowest form can lie well under it. Against 10 measured activation energies of H₂'s reaction with dangling bonds and of the H's loss, with zero-point terms, HSE06 was 0.35 eV off on average (16% of their size). That missed our marks, but beat predicting no change between like cases. The others' mean misses were: HISS 0.36 eV (17%), r²SCAN 0.39 eV (18%). At the Si and Ge of a channel, its barriers counted from H₂ in the gas were on average 0.33 eV too low (21%), and its energies to free an H atom 0.48 eV too high (18%). Some of the measured barriers count from H₂ dissolved in the oxide, which could move that first error by 0.1 eV (6%) either way. Those are all in Si, SiGe, SiC or SiO₂, and no other material's, passivant's or step's energy was checked. For Al₂O₃ on Si(001), the HSE06 barrier for holes from Si into amorphous Al₂O₃, as a mean over its interfaces, is 0.44 eV (14%) under the median of 4 laboratories' measurements, which span 0.8 eV. For Al₂O₃ on Si(001), the HSE06 barrier for electrons from the valence edge of Si into amorphous Al₂O₃, as a mean over its interfaces, is 0.74 eV (22%) under the median of 2 laboratories' measurements. On Al₂O₃ on Si(001): The disorder of so small a cell leaves a built-in field of about 0.7 V/nm in the film, in HSE06, which shifts its levels with depth."}, {"for": ["no added charge"], "about": "Plane-wave PAW DFT, with waves that fade out about a cutoff of 510 eV and end at 561, the one k-point (¼, ¼, ¼) and 0.01 eV of Gaussian smearing. A learned potential proposed each route, and r²SCAN and HSE06 each relaxed its ends and its elastic band, unless a member's note says otherwise. The other hybrids are single points on HSE06's path, and the other functionals on r²SCAN's. Each member has its own lowest route, so the partner atoms can differ, as well as what the series changes. A route has a start and an end. Each is this route's own local minimum, with the reactants or the products side by side, and their lowest form can lie well under it. Against 10 measured activation energies of H₂'s reaction with dangling bonds and of the H's loss, with zero-point terms, HSE06 was 0.35 eV off on average (16% of their size). That missed our marks, but beat predicting no change between like cases. The others' mean misses were: HISS 0.36 eV (17%), r²SCAN 0.39 eV (18%). At the Si and Ge of a channel, its barriers counted from H₂ in the gas were on average 0.33 eV too low (21%), and its energies to free an H atom 0.48 eV too high (18%). Some of the measured barriers count from H₂ dissolved in the oxide, which could move that first error by 0.1 eV (6%) either way. Those are all in Si, SiGe, SiC or SiO₂, and no other material's, passivant's or step's energy was checked. On Al₂O₃ on Si(001): The disorder of so small a cell leaves a built-in field of about 0.7 V/nm in the film, in HSE06, which shifts its levels with depth."}], "members": [{"member": "−1", "note": "It breaks Si92–Si103. It forms Si92–H256 and Si103–Al170. The hybrids' values are single points on r²SCAN's path. In HSE06, HISS and r²SCAN throughout the step a carrier stays in the stack's own bands, or on atoms further from the site, so the reacting atoms have another charge than the cell's, and the energies have no correction.", "HSE06": 2.06, "HISS": 2.27, "r²SCAN": 1.98}, {"member": "no added charge", "note": "It breaks Si92–Si103. It forms Si92–H256.", "HSE06": 2.06, "HISS": 2.28, "r²SCAN": 1.98, "RPBE": 1.87}], "agreement": {"margin": 0.05, "all methods": {"on_each_member's_sign": {"agree": 2, "disagree": 0}, "on_each_pair's_order": {"agree": 0, "disagree": 0, "too_close_to_tell": 1}}, "HISS against HSE06": {"on_each_member's_sign": {"agree": 2, "disagree": 0}, "on_each_pair's_order": {"agree": 0, "disagree": 0, "too_close_to_tell": 1}, "mean_difference": 0.215, "mean_absolute_difference_as_percent_of_the_mean_size": 10.4, "mean_absolute_difference_in_changes_between_members_as_percent_of_their_mean_size": null}, "r²SCAN against HSE06": {"on_each_member's_sign": {"agree": 2, "disagree": 0}, "on_each_pair's_order": {"agree": 0, "disagree": 0, "too_close_to_tell": 1}, "mean_difference": -0.08, "mean_absolute_difference_as_percent_of_the_mean_size": 3.9, "mean_absolute_difference_in_changes_between_members_as_percent_of_their_mean_size": null}}}, {"quantity": "the reverse barrier, in eV", "methods_and_checks": [{"for": ["−1"], "about": "Plane-wave PAW DFT, with waves that fade out about a cutoff of 510 eV and end at 561, the one k-point (¼, ¼, ¼) and 0.01 eV of Gaussian smearing. A learned potential proposed each route, and r²SCAN and HSE06 each relaxed its ends and its elastic band, unless a member's note says otherwise. The other hybrids are single points on HSE06's path, and the other functionals on r²SCAN's. Each member has its own lowest route, so the partner atoms can differ, as well as what the series changes. A route has a start and an end. Each is this route's own local minimum, with the reactants or the products side by side, and their lowest form can lie well under it. Against 10 measured activation energies of H₂'s reaction with dangling bonds and of the H's loss, with zero-point terms, HSE06 was 0.35 eV off on average (16% of their size). That missed our marks, but beat predicting no change between like cases. The others' mean misses were: HISS 0.36 eV (17%), r²SCAN 0.39 eV (18%). At the Si and Ge of a channel, its barriers counted from H₂ in the gas were on average 0.33 eV too low (21%), and its energies to free an H atom 0.48 eV too high (18%). Some of the measured barriers count from H₂ dissolved in the oxide, which could move that first error by 0.1 eV (6%) either way. Those are all in Si, SiGe, SiC or SiO₂, and no other material's, passivant's or step's energy was checked. For Al₂O₃ on Si(001), the HSE06 barrier for holes from Si into amorphous Al₂O₃, as a mean over its interfaces, is 0.44 eV (14%) under the median of 4 laboratories' measurements, which span 0.8 eV. For Al₂O₃ on Si(001), the HSE06 barrier for electrons from the valence edge of Si into amorphous Al₂O₃, as a mean over its interfaces, is 0.74 eV (22%) under the median of 2 laboratories' measurements. On Al₂O₃ on Si(001): The disorder of so small a cell leaves a built-in field of about 0.7 V/nm in the film, in HSE06, which shifts its levels with depth."}, {"for": ["no added charge"], "about": "Plane-wave PAW DFT, with waves that fade out about a cutoff of 510 eV and end at 561, the one k-point (¼, ¼, ¼) and 0.01 eV of Gaussian smearing. A learned potential proposed each route, and r²SCAN and HSE06 each relaxed its ends and its elastic band, unless a member's note says otherwise. The other hybrids are single points on HSE06's path, and the other functionals on r²SCAN's. Each member has its own lowest route, so the partner atoms can differ, as well as what the series changes. A route has a start and an end. Each is this route's own local minimum, with the reactants or the products side by side, and their lowest form can lie well under it. Against 10 measured activation energies of H₂'s reaction with dangling bonds and of the H's loss, with zero-point terms, HSE06 was 0.35 eV off on average (16% of their size). That missed our marks, but beat predicting no change between like cases. The others' mean misses were: HISS 0.36 eV (17%), r²SCAN 0.39 eV (18%). At the Si and Ge of a channel, its barriers counted from H₂ in the gas were on average 0.33 eV too low (21%), and its energies to free an H atom 0.48 eV too high (18%). Some of the measured barriers count from H₂ dissolved in the oxide, which could move that first error by 0.1 eV (6%) either way. Those are all in Si, SiGe, SiC or SiO₂, and no other material's, passivant's or step's energy was checked. On Al₂O₃ on Si(001): The disorder of so small a cell leaves a built-in field of about 0.7 V/nm in the film, in HSE06, which shifts its levels with depth."}], "members": [{"member": "−1", "note": "It breaks Si92–Si103. It forms Si92–H256 and Si103–Al170. The hybrids' values are single points on r²SCAN's path. In HSE06, HISS and r²SCAN throughout the step a carrier stays in the stack's own bands, or on atoms further from the site, so the reacting atoms have another charge than the cell's, and the energies have no correction.", "HSE06": 0.1, "HISS": 0.14, "r²SCAN": 0.06}, {"member": "no added charge", "note": "It breaks Si92–Si103. It forms Si92–H256.", "HSE06": 0.08, "HISS": 0.11, "r²SCAN": 0.04, "RPBE": 0.03}], "agreement": {"margin": 0.05, "all methods": {"on_each_member's_sign": {"agree": 1, "disagree": 0, "too_close_to_tell": 1}, "on_each_pair's_order": {"agree": 0, "disagree": 0, "too_close_to_tell": 1}}, "HISS against HSE06": {"on_each_member's_sign": {"agree": 2, "disagree": 0}, "on_each_pair's_order": {"agree": 0, "disagree": 0, "too_close_to_tell": 1}, "mean_difference": 0.035, "mean_absolute_difference_as_percent_of_the_mean_size": 38.9, "mean_absolute_difference_in_changes_between_members_as_percent_of_their_mean_size": null}, "r²SCAN against HSE06": {"on_each_member's_sign": {"agree": 1, "disagree": 0, "too_close_to_tell": 1}, "on_each_pair's_order": {"agree": 0, "disagree": 0, "too_close_to_tell": 1}, "mean_difference": -0.04, "mean_absolute_difference_as_percent_of_the_mean_size": 44.4, "mean_absolute_difference_in_changes_between_members_as_percent_of_their_mean_size": null}}}, {"quantity": "the reaction energy, in eV", "methods_and_checks": [{"for": ["−1"], "about": "Plane-wave PAW DFT, with waves that fade out about a cutoff of 510 eV and end at 561, the one k-point (¼, ¼, ¼) and 0.01 eV of Gaussian smearing. A learned potential proposed each route, and r²SCAN and HSE06 each relaxed its ends and its elastic band, unless a member's note says otherwise. The other hybrids are single points on HSE06's path, and the other functionals on r²SCAN's. Each member has its own lowest route, so the partner atoms can differ, as well as what the series changes. A route has a start and an end. Each is this route's own local minimum, with the reactants or the products side by side, and their lowest form can lie well under it. Against 10 measured activation energies of H₂'s reaction with dangling bonds and of the H's loss, with zero-point terms, HSE06 was 0.35 eV off on average (16% of their size). That missed our marks, but beat predicting no change between like cases. The others' mean misses were: HISS 0.36 eV (17%), r²SCAN 0.39 eV (18%). At the Si and Ge of a channel, its barriers counted from H₂ in the gas were on average 0.33 eV too low (21%), and its energies to free an H atom 0.48 eV too high (18%). Some of the measured barriers count from H₂ dissolved in the oxide, which could move that first error by 0.1 eV (6%) either way. Those are all in Si, SiGe, SiC or SiO₂, and no other material's, passivant's or step's energy was checked. For Al₂O₃ on Si(001), the HSE06 barrier for holes from Si into amorphous Al₂O₃, as a mean over its interfaces, is 0.44 eV (14%) under the median of 4 laboratories' measurements, which span 0.8 eV. For Al₂O₃ on Si(001), the HSE06 barrier for electrons from the valence edge of Si into amorphous Al₂O₃, as a mean over its interfaces, is 0.74 eV (22%) under the median of 2 laboratories' measurements. On Al₂O₃ on Si(001): The disorder of so small a cell leaves a built-in field of about 0.7 V/nm in the film, in HSE06, which shifts its levels with depth."}, {"for": ["no added charge"], "about": "Plane-wave PAW DFT, with waves that fade out about a cutoff of 510 eV and end at 561, the one k-point (¼, ¼, ¼) and 0.01 eV of Gaussian smearing. A learned potential proposed each route, and r²SCAN and HSE06 each relaxed its ends and its elastic band, unless a member's note says otherwise. The other hybrids are single points on HSE06's path, and the other functionals on r²SCAN's. Each member has its own lowest route, so the partner atoms can differ, as well as what the series changes. A route has a start and an end. Each is this route's own local minimum, with the reactants or the products side by side, and their lowest form can lie well under it. Against 10 measured activation energies of H₂'s reaction with dangling bonds and of the H's loss, with zero-point terms, HSE06 was 0.35 eV off on average (16% of their size). That missed our marks, but beat predicting no change between like cases. The others' mean misses were: HISS 0.36 eV (17%), r²SCAN 0.39 eV (18%). At the Si and Ge of a channel, its barriers counted from H₂ in the gas were on average 0.33 eV too low (21%), and its energies to free an H atom 0.48 eV too high (18%). Some of the measured barriers count from H₂ dissolved in the oxide, which could move that first error by 0.1 eV (6%) either way. Those are all in Si, SiGe, SiC or SiO₂, and no other material's, passivant's or step's energy was checked. On Al₂O₃ on Si(001): The disorder of so small a cell leaves a built-in field of about 0.7 V/nm in the film, in HSE06, which shifts its levels with depth."}], "members": [{"member": "−1", "note": "It breaks Si92–Si103. It forms Si92–H256 and Si103–Al170. The hybrids' values are single points on r²SCAN's path. In HSE06, HISS and r²SCAN throughout the step a carrier stays in the stack's own bands, or on atoms further from the site, so the reacting atoms have another charge than the cell's, and the energies have no correction.", "HSE06": 1.96, "HISS": 2.13, "r²SCAN": 1.92}, {"member": "no added charge", "note": "It breaks Si92–Si103. It forms Si92–H256.", "HSE06": 1.98, "HISS": 2.16, "r²SCAN": 1.94, "RPBE": 1.84}], "agreement": {"margin": 0.05, "all methods": {"on_each_member's_sign": {"agree": 2, "disagree": 0}, "on_each_pair's_order": {"agree": 0, "disagree": 0, "too_close_to_tell": 1}}, "HISS against HSE06": {"on_each_member's_sign": {"agree": 2, "disagree": 0}, "on_each_pair's_order": {"agree": 0, "disagree": 0, "too_close_to_tell": 1}, "mean_difference": 0.175, "mean_absolute_difference_as_percent_of_the_mean_size": 8.9, "mean_absolute_difference_in_changes_between_members_as_percent_of_their_mean_size": null}, "r²SCAN against HSE06": {"on_each_member's_sign": {"agree": 2, "disagree": 0}, "on_each_pair's_order": {"agree": 0, "disagree": 0, "too_close_to_tell": 1}, "mean_difference": -0.04, "mean_absolute_difference_as_percent_of_the_mean_size": 2.0, "mean_absolute_difference_in_changes_between_members_as_percent_of_their_mean_size": null}}}]}